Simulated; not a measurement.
{"formula": "SrCuSbS3", "space_group": "P2_1/m", "property": "Bader charges", "method": {"name": "r²SCAN, with Bader's analysis of the density", "program": "our DFT code", "known_error": "In our tests on over 100 crystals, our DFT code's and VASP's mean charges of an element differed by 0.01 e in the median, and by about 0.3 e at most, in perchlorates, where our DFT code's match a calculation with all the electrons."}, "notes": ["Sites are numbered by element in the order of the structure's list, and are given only where an element's atoms differ by 0.05 e or more.", "A Bader charge is not an oxidation state: in a salt it's usually smaller, and in an alloy it also counts how the atoms share the space.", "Our own script averages the atoms' charges, and gives any maximum of the density on a bond between two like atoms of a non-metal or metalloid to those atoms.", "The values leave out spin–orbit coupling.", "The remaining notes are on the crystal's structure and ground state.", "r²SCAN puts Cu's and Ag's filled d levels too high, so such a compound's gap is typically 0.6 to 1.1 eV too narrow, and can close."], "values": {"mean_charges_e": {"Sr": 1.53, "Cu": 0.42, "Sb": 1.33, "S": -1.09}, "charges_of_unlike_sites_e": {"S1": -1.13, "S2": -1.07, "S3": -1.07}, "mean_basin_volumes_Å3": {"Sr": 18.9, "Cu": 12.7, "Sb": 19.6, "S": 28.4}}, "structure": {"cell": {"a": 8.35, "b": 3.933, "c": 8.609, "beta": 103.45}, "sites": [["Sr", "2e", 0.183, 0.25, 0.2393], ["Cu", "2e", 0.0802, 0.25, 0.5842], ["Sb", "2e", 0.6675, 0.25, 0.1638], ["S", "2e", 0.1089, 0.25, 0.8659], ["S", "2e", 0.5661, 0.25, 0.8347], ["S", "2e", 0.7895, 0.25, 0.4878]], "relaxed_in": "r²SCAN", "starting_structure": "a calculated one from the Alexandria database"}, "ground_state": {"method": "r²SCAN", "program": "our DFT code", "energy_above_hull_meV_per_atom": 85, "magnetic_order": "none"}, "notes_on_the_results": {"notes": ["The remaining notes are on the crystal's structure and ground state.", "Another structure of this formula, one built by analogy with a form of BaCuSbS₃, in space group Pbam, lies 82 meV per atom below the crystal."]}, "run_times": {"this_property": ["Our DFT code, r²SCAN single point with Bader charges (12 atoms, 150 k-points): 28 s on 4 vCPUs (AMD EPYC)."]}}